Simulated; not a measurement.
{"formula": "P", "space_group": "P-3m1", "property": "effective masses", "method": {"name": "r²SCAN+rVV10 without spin–orbit coupling or phonons, as the bare bands' conductivity masses, averaged over each edge's carriers at 300 K", "program": "The DFT code and BoltzTraP2 26.3.1"}, "notes": ["A carrier's mass is the harmonic mean over directions.", "The distance to the next band is the least at one k-point, among the states within 0.1 eV of the edge.", "Coordinates of k are in the reciprocal axes of the conventional cell."], "caution": "Some of these results are doubtful; see the notes after them.", "structure": {"cell": {"a": 3.27, "c": 4.658}, "sites": [["P", "2d", "1/3", "2/3", 0.1317]], "relaxed_in": "r²SCAN+rVV10", "starting_structure": "a calculated one from the Alexandria database"}, "values": {"electron_mass_mₑ": 0.29, "electron_masses_by_direction_mₑ": {"in the ab plane": 0.22, "along c": 0.68}, "electron_density_of_states_mass_mₑ": 1.2, "effective_density_of_conduction_states_at_300_K_per_cm3": 3.4e+19, "conduction_bottom_at": "near k = (0, 0.38, 0.1)", "distance_to_the_next_conduction_band_eV": 1.75, "hole_mass_mₑ": 0.56, "hole_masses_by_direction_mₑ": {"in the ab plane": 4.2, "along c": 0.2}, "hole_density_of_states_mass_mₑ": 2.1, "effective_density_of_valence_states_at_300_K_per_cm3": 7.5e+19, "valence_top_at": "A", "distance_to_the_next_valence_band_eV": 1.48}, "measured": ["Measured on P (black phosphorus, Cmce): electron mass 0.38 m_e (single crystal, cyclotron mass, field perpendicular to ab plane, 10.4 meV, cyclotron resonance).", "Measured on P (black phosphorus, Cmce): electron mass 0.33 m_e (single crystal, cyclotron mass, field perpendicular to ac plane, 10.4 meV, cyclotron resonance).", "Measured on P (orthorhombic black phosphorus, Cmce): electron mass 0.047 m_e (single crystal, along c, time-resolved ARPES).", "Measured on P (black phosphorus, Cmce): electron mass 0.362 m_e (single crystal, cyclotron mass, field perpendicular to ab plane, 1.3-3.2 meV, cyclotron resonance).", "Measured on P (black phosphorus, Cmce): electron mass 0.103 m_e (single crystal, cyclotron mass, field perpendicular to bc plane, 1.3-3.2 meV, cyclotron resonance).", "Measured on P (black phosphorus, orthorhombic, Cmce): hole mass 0.238 m_e (single crystal, cyclotron mass in the a-c plane, field along b).", "Measured on P (black phosphorus, Cmce): hole mass 0.166 m_e (single crystal, cyclotron mass, field perpendicular to bc plane, 10.4 meV, cyclotron resonance).", "Measured on P (orthorhombic black phosphorus, Cmce): hole mass 0.065 m_e (along c, 300 K, ARPES).", "Measured on P (black phosphorus, Cmce): hole mass 0.436 m_e (single crystal, cyclotron mass, field perpendicular to ab plane, 10.4 meV, cyclotron resonance).", "Measured on P (black phosphorus, Cmce): hole mass 0.076 m_e (single crystal, along c, far-infrared cyclotron resonance).", "Measured on P (orthorhombic black phosphorus, Cmce): hole mass -0.076 m_e (along c, far-infrared cyclotron resonance)."], "ground_state": {"method": "r²SCAN+rVV10", "program": "dft", "energy_above_hull_meV_per_atom": 53, "magnetic_order": "none"}, "notes_on_the_results": {"notes": ["The gap of these bands, 0.32 eV, is well under HSE06's with spin–orbit coupling, 0.81, so a light band's mass is probably too light.", "The remaining notes are on the crystal's structure and ground state.", "The crystal's relaxation began in space group C2/m with 2 atoms in the primitive cell, and ended within 0.03 Å of the higher symmetry of space group P-3m1.", "The crystal lies 53 meV per atom above another structure of this formula, in space group P2/c.", "In r²SCAN+rVV10, a gap as narrow as this crystal's is often half the real one, or less."], "on_the_method": {"known_error": "These bands' gap is far from HSE06's, which our tests don't cover, and a light band's mass can then be off by a factor of two or more."}}, "run_times": {"this_property": ["r²SCAN+rVV10 single point with band energies, 6 runs (2 atoms, 480 k-points): from 6 s (bands at 296 k-points) to 8 s (bands at 320 k-points) on 4 vCPUs (AMD EPYC), summing to 42 s.", "BoltzTraP2, band interpolation and Boltzmann transport (2 atoms, 2 bands, 846 irreducible k-points): 19 s on 4 vCPUs (AMD EPYC).", "Together these used 4.1 vCPU-minutes."]}}